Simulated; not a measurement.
{"formula": "La3SbN", "space_group": "P6_3/mmc", "property": "relaxed structure and formation energy", "method": {"name": "r²SCAN+rVV10", "program": "dft", "known_error": "On compounds with a large volume per atom in our tests, it missed measured formation enthalpies by 0.06 eV per atom and volumes by 1.7% on average. Its competing phases and elements may have used one too. Put on one zero, their energies agreed within 0.13 meV per atom in nine of ten, but about one magnetic run in fifty ended in another state."}, "notes": ["A learned potential took the relaxation's first steps, and DFT finished it. No distortion of lower symmetry was looked for, except any that an order of spins or orbitals brings, so the crystal may be unstable against one.", "The values with spin–orbit coupling rest on a further run, with no atom moved and the spins started along c. All the others leave it out.", "The hull is built from a list of measured and predicted phases of these elements, in the same method. Most of those were relaxed by a learned potential and then loosely by DFT, which in a few left the potential's cell as it was.", "The states at the Fermi level are averaged over about 0.1 eV.", "The formation energy is relative to double hcp La, rhombohedral Sb and N₂ molecules.", "Our list of phases has no other structure of this formula, so none was compared."], "caution": "Some of these results are doubtful; see the notes after them.", "structure": {"cell": {"a": 7.067, "c": 5.951}, "sites": [["La", "6h", 0.8347, 0.6694, 0.25], ["Sb", "2c", "1/3", "2/3", 0.25], ["N", "2a", 0, 0, 0]], "relaxed_in": "r²SCAN+rVV10", "before_relaxation": {"source": "a calculated one from the Alexandria database", "space_group": "P6_3/mmc", "cell": {"a": 7.115, "c": 5.956}, "sites": [["La", "6h", 0.8355, 0.671, 0.25], ["Sb", "2c", "1/3", "2/3", 0.25], ["N", "2a", 0, 0, 0]]}}, "values": {"formation_energy_eV_per_atom": -1.279, "energy_above_hull_meV_per_atom": 20, "cohesive_energy_eV_per_atom": 5.33, "band_gap_eV": 0.0, "states_at_fermi_level_per_eV_per_atom": 0.6, "unenhanced_sommerfeld_coefficient_mJ_per_K2_per_mol_of_atoms": 1.41, "density_g_per_cm3": 7.13, "volume_Å3_per_atom": 25.74, "magnetic_order": "ferromagnetic", "kind_of_order_is_decided_in_this_method": false, "net_moment_μB_per_formula_unit": 0.55, "formation_energy_with_spin_orbit_eV_per_atom": -1.279, "band_gap_with_spin_orbit_eV": 0.0, "states_at_fermi_level_with_spin_orbit_per_eV_per_atom": 0.61, "dimensions_of_bonding": 3, "is_polar": false, "nearest_neighbours_Å": {"La–N": 2.51, "La–Sb": 3.53}, "neighbours": {"La": "2 N at 2.51 Å (73° apart), 8 La (2 at 3.50, 2 at 3.56 and 4 at 3.60 Å) and 4 Sb (2 at 3.53 and 2 at 3.62 Å)", "Sb": "12 La (6 at 3.53 and 6 at 3.62 Å) [anticuboctahedron]", "N": "6 La at 2.51 Å [NLa₆ octahedron]"}, "lowest_mixture_of_other_formulas": [{"formula": "La2Sb", "space_group": "I4/mmm", "share_of_atoms": 0.45, "formation_energy_eV_per_atom": -1.091, "structure_is_from": "the Materials Project"}, {"formula": "La4N3", "space_group": "R-3m", "share_of_atoms": 0.35, "formation_energy_eV_per_atom": -1.388, "structure_is_from": "OQMD"}, {"formula": "La2SbN", "space_group": "P4/nmm", "share_of_atoms": 0.2, "formation_energy_eV_per_atom": -1.608, "structure_is_by_analogy": true}], "energy_above_that_mixture_meV_per_atom": 20}, "notes_on_the_results": {"notes": ["The relaxed crystal is itself among the listed phases, one from OQMD.", "The magnetic order is undecided, since a rougher run with opposed spins, which are slight within the atomic spheres, ended near or below parallel spins and wasn't followed up. DFT often gives a metal weak moments that the real one lacks, so this one's may not be real."]}, "run_times": {"relaxation_and_ground_state": ["The learned potential PET-MAD, first guess at the structure, which DFT may not use (10 atoms): 13 s on 4 vCPUs (Intel Xeon).", "r²SCAN+rVV10 single point, 8 runs (10 atoms): from 12 s (150 k-points, light settings) to 77 s (150 k-points, spin-polarised, light settings) on 4 vCPUs (AMD EPYC), summing to 3.8 min.", "r²SCAN+rVV10 single point, 5 runs (spin-polarised): from 13 s to 39 s (both of those: 10 atoms, 150 k-points, light settings) on 16 vCPUs (AMD EPYC), summing to 2.3 min.", "r²SCAN+rVV10 relaxation, 3 runs (10 atoms): from 10 s (189 k-points, 4 steps) to 22 s (162 k-points, spin-polarised, 5 steps) on 16 vCPUs (AMD EPYC), summing to 45 s.", "r²SCAN+rVV10 single point with band energies (10 atoms, 441 k-points, bands at 102 k-points, spin-polarised): 31 s on 16 vCPUs (AMD EPYC).", "r²SCAN+rVV10 single point with density of states (10 atoms, 80 k-points, 640-point k-mesh for the density of states, spin-polarised): 10 s on 16 vCPUs (AMD EPYC).", "r²SCAN+rVV10+SOC single point with density of states (10 atoms, 80 k-points, 640-point k-mesh for the density of states): 98 s on 16 vCPUs (AMD EPYC).", "Together these used 1.7 vCPU-hours."]}}